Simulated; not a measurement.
{"formula": "CsGd2Ag3Te5", "space_group": "Cmcm", "property": "relaxed structure and formation energy", "method": {"name": "r²SCAN+rVV10", "program": "dft"}, "notes": ["A learned potential took the relaxation's first steps, and DFT finished it. No distortion of lower symmetry was looked for, except any that an order of spins or orbitals brings, so the crystal may be unstable against one.", "The values with spin–orbit coupling rest on a further run, with no atom moved and the spins started along c. All the others leave it out.", "The hull is built from a list of measured and predicted phases of these elements, in the same method. Most of those were relaxed by a learned potential and then loosely by DFT, which in a few left the potential's cell as it was.", "In our tests the cohesive energies of 22 transition metals missed by 0.4 eV per atom on average, and a compound carries its elements' errors in proportion.", "A label such as Ag1 counts that element's sites, in the structure's order.", "Our list of phases has no other structure of this formula, so none was compared.", "Its gap is called direct or indirect in the zone of the magnetic cell, which is twice as large as the crystal's primitive cell and folds its bands.", "The gap in r²SCAN+rVV10 is typically 20 to 30% too narrow, by our tests.", "With spin–orbit coupling a gap in r²SCAN+rVV10 is usually too narrow, so it needn't be nearer the real one than the gap without.", "r²SCAN+rVV10 can choose the wrong magnetic order, or give one to a crystal that really has none."], "caution": "Some of these results are doubtful; see the notes after them.", "values": {"formation_energy_eV_per_atom": -1.04, "energy_above_hull_meV_per_atom": 0, "cohesive_energy_eV_per_atom": 3.89, "band_gap_eV": 1.22, "gap_is_direct": true, "least_direct_gap_eV": 1.22, "density_g_per_cm3": 6.82, "volume_Å3_per_atom": 31.17, "magnetic_order": "antiferromagnetic", "kind_of_order_is_decided_in_this_method": true, "net_moment_μB_per_formula_unit": 0.0, "formation_energy_with_spin_orbit_eV_per_atom": -1.033, "band_gap_with_spin_orbit_eV": 1.04, "dimensions_of_bonding": 3, "is_polar": false, "nearest_neighbours_Å": {"Ag–Te": 2.76, "Gd–Te": 3.08, "Cs–Te": 3.79}, "neighbours": {"Cs": "8 Te (2 at 3.79, 2 at 3.82 and 4 at 3.85 Å)", "Ag1": "4 Te (2 at 2.76 and 2 at 2.88 Å) [AgTe₄ tetrahedron, angles 108 to 114°]", "Ag2": "4 Te (2 at 2.82, 1 at 2.84 and 1 at 2.87 Å), 1 Ag at 2.94 Å and 3 Gd (2 at 3.71 and 1 at 3.82 Å) [AgTe₄ tetrahedron, angles 106 to 118°]", "Gd": "6 Te at 3.08 to 3.16 Å and 5 Ag (2 at 3.71, 2 at 3.73 and 1 at 3.82 Å) [GdTe₆ octahedron, angles 84 to 95°]", "Te1": "2 Ag at 2.76 Å (111° apart), 2 Gd at 3.08 Å and 2 Cs at 3.79 Å", "Te2": "2 Ag at 2.82 Å, 3 Gd (1 at 3.10 and 2 at 3.16 Å) and 1 Cs at 3.82 Å", "Te3": "3 Ag (1 at 2.84, 1 at 2.87 and 1 at 2.88 Å), 2 Gd at 3.13 Å and 2 Cs at 3.85 Å"}, "lowest_mixture_of_other_formulas": [{"formula": "CsAg5Te3", "space_group": "P4_2/mnm", "share_of_atoms": 0.491, "formation_energy_eV_per_atom": -0.35, "structure_is_from": "the Materials Project"}, {"formula": "CsGd3Te5", "space_group": "Pnma", "share_of_atoms": 0.327, "formation_energy_eV_per_atom": -1.655, "structure_is_by_analogy": true}, {"formula": "Gd2Te3", "space_group": "Pnma", "share_of_atoms": 0.182, "formation_energy_eV_per_atom": -1.648, "structure_is_from": "the Materials Project"}], "energy_above_that_mixture_meV_per_atom": -27}, "measured": ["Measured at an unlisted temperature: a = 4.552 Å, b = 16.255 Å and c = 18.552 Å (Meng et al., Inorganic Chemistry, 2014; COD 4340036). The relaxed volume is 0.1% smaller. In the measured cell, the relaxed fractional coordinates put every atom within 0.04 Å of its measured place.", "Measured: volume 31.20 Å³/atom (293 K, diffraction)."], "structure": {"cell": {"a": 4.556, "b": 16.175, "c": 18.611}, "sites": [["Cs", "4c", 0, 0.0573, 0.25], ["Ag", "4c", 0, 0.3407, 0.25], ["Ag", "8f", 0, 0.4169, 0.5317], ["Gd", "8f", 0, 0.1922, 0.594], ["Te", "4c", 0, 0.7442, 0.25], ["Te", "8f", 0, 0.1749, 0.0719], ["Te", "8f", 0, 0.4372, 0.1197]], "relaxed_in": "r²SCAN+rVV10", "before_relaxation": {"source": "a measured one from the Crystallography Open Database", "space_group": "Cmcm", "cell": {"a": 4.552, "b": 16.255, "c": 18.552}, "sites": [["Cs", "4c", 0, 0.0585, 0.25], ["Ag", "4c", 0, 0.3414, 0.25], ["Ag", "8f", 0, 0.4161, 0.5335], ["Gd", "8f", 0, 0.1915, 0.594], ["Te", "4c", 0, 0.7453, 0.25], ["Te", "8f", 0, 0.1763, 0.0724], ["Te", "8f", 0, 0.4371, 0.1188]]}}, "notes_on_the_results": {"notes": ["Through its 4 Te, Ag1 shares edges with 4 Gd, and corners with 6 Ag (Ag–Te–Ag 111 to 158°). Through its 4 Te, Ag2 shares edges with 1 Ag and 3 Gd, and corners with 4 Ag (Ag–Te–Ag 108 to 158°) and 4 Gd. Through its 6 Te, Gd shares edges with 5 Ag and 4 Gd, and corners with 4 Ag and 1 Gd (Gd–Te–Gd 141°). That count leaves out Cs.", "The formation energy is relative to bcc Cs, fcc Ag, ferromagnetic hcp Gd and trigonal Te.", "The relaxed crystal is itself among the listed phases, one from the Materials Project, and the Materials Project or the COD lists a sample in its space group.", "Its band edges weren't searched for again with spin–orbit coupling, so its gap with that may be too wide."], "on_the_method": {"known_error": "On compounds with a large volume per atom in our tests, it missed measured formation enthalpies by 0.06 eV per atom and volumes by 1.7% on average. Its competing phases and elements may have used any of our builds. Put on one zero, their energies agreed within 0.13 meV per atom in nine of ten, but about one magnetic run in fifty ended in another state."}}, "run_times": {"relaxation_and_ground_state": ["r²SCAN+rVV10 single point, 20 runs (spin-polarised): from 12 s (22 atoms, 20 k-points, light settings) to 2.4 min (44 atoms, 48 k-points) on 16 vCPUs (AMD EPYC), summing to 12 min.", "r²SCAN+rVV10 relaxation (22 atoms, 20 k-points, spin-polarised, 5 steps): 33 s on 16 vCPUs (AMD EPYC).", "r²SCAN+rVV10 single point with band energies, 3 runs (44 atoms, spin-polarised): from 57 s (6 k-points, bands at 13 k-points) to 3.1 min (48 k-points, bands at 36 k-points) on 16 vCPUs (AMD EPYC), summing to 5.7 min.", "r²SCAN+rVV10+SOC single point with band energies (44 atoms, 6 k-points, bands at 13 k-points): 3.7 min on 16 vCPUs (AMD EPYC).", "Together these used 5.9 vCPU-hours."]}}